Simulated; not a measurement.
{"formula": "BaCa3Rh", "space_group": "Pmma", "property": "Bader charges", "method": {"name": "r²SCAN, with Bader's analysis of the density", "program": "our DFT code", "known_error": "In our tests on over 100 crystals, our DFT code's and VASP's mean charges of an element differed by 0.01 e in the median, and by about 0.3 e at most, in perchlorates, where our DFT code's match a calculation with all the electrons."}, "notes": ["Sites are numbered by element in the order of the structure's list, and are given only where an element's atoms differ by 0.05 e or more.", "A Bader charge is not an oxidation state: in a salt it's usually smaller, and in an alloy it also counts how the atoms share the space.", "Our own script averages the atoms' charges, and gives any maximum of the density on a bond between two like atoms of a non-metal or metalloid to those atoms.", "The remaining notes are on the crystal's structure and ground state.", "r²SCAN can give a metal moments that are too large, or that the real one lacks, and can choose the wrong order."], "caution": "Some of these results are doubtful; see the notes after them.", "structure": {"cell": {"a": 6.469, "b": 8.379, "c": 7.082}, "sites": [["Ba", "2e", 0.25, 0, 0.3012], ["Ca", "2f", 0.25, 0.5, 0.3224], ["Ca", "4k", 0.25, 0.2725, 0.8294], ["Rh", "2b", 0, 0.5, 0]], "relaxed_in": "r²SCAN", "starting_structure": "a calculated one from the Alexandria database"}, "values": {"mean_charges_e": null}, "ground_state": {"method": "r²SCAN", "program": "our DFT code", "energy_above_hull_meV_per_atom": 17, "magnetic_order": "ferromagnetic"}, "notes_on_the_results": {"notes": ["A run for this analysis departs from the ground state's: a moment differs by 0.61 μB. So one of the two isn't converged, or they are in different states. For that reason its figures, which follow, don't count as the crystal's values.", "Bader charges, in e, as each element's mean: Ba +0.57, Ca +0.68 and Rh −2.62.", "Where an element's atoms differ, their charges by site are: Ca1 +0.98 and Ca2 +0.53.", "The atoms' regions have mean volumes, in Å³, of: Ba 47.0, Ca 31.0 and Rh 51.8."]}, "run_times": {"this_property": ["Our DFT code, r²SCAN single point with Bader charges, 2 runs (10 atoms, 240 k-points, spin-polarised): 45 to 62 s each on 16 vCPUs (Intel Xeon)."]}}